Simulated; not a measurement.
{"material": "amorphous SiO₂/largely crystalline HfO₂ with an oxide layer of 75% Th and 25% Al", "family": "dipole layers between amorphous silica and largely crystalline hafnia", "design": {"dopant": "Th", "codopant": "Al", "share": 25}, "added_cations_1e14_per_cm2": {"Al": 1.81, "Th": 5.44}, "method": "Learned potentials made this structure. NEP89 quenched the two films, and PET-MAD relaxed them, and then, with every mass set to 25 u, melted the middle of the stack at 5000 K, held it at 3200 K for 4.5 ps, cooled it to 1400 K in 9 ps and then to 100 K, and relaxed it. r²SCAN at 500 eV (PAW, Γ point, dipole correction) then relaxed it for up to 12 steps, towards 0.12 eV/Å. Atoms tagged 0 stayed where the potentials put them, and those tagged 2 moved as one body. The undoped stacks' and crystalline oxides' values were calculated beforehand in the DFT code, with the same PAW files. A threshold shift is the vacuum step of a blank, which is the same stack with a layer of HfO₂, less this stack's.", "check_against_measurements": "This method missed its check: for six elements, differences between mean shifts were 0.32 V off, where 0.25 was allowed and predicting no change gives 0.44. That supports a large change's direction, and not its size. The other quantities are unchecked. Measured with Al alone, in other stacks: +40 mV for each 10¹⁴/cm² (Suarez-Segovia et al., IEEE Electron Device Letters), and +0.12 V for 0.56 nm of its oxide (Zheng et al., IEEE Transactions on Electron Devices, 2022). No measured shift was compared for Th.", "limits": "There is no silicon channel, gate metal or fixed charge, and the layer was put at the interface by hand. The potentials have no explicit long-range electrostatics. PET-MAD's energies favour large dipoles more than r²SCAN's do, so it probably exaggerates differences between layers. The slab's free faces can set its gap. The melt's height is fixed by an assumed volume for each oxide, which the added thickness mostly repeats.", "note": "This is one small glass. Its step scatters from glass to glass by 0.6 to 1.2 V, depending on the layer, so only the mean of many is a prediction. A state's shares are as the DFT code divides it among the atoms, and another division would give other shares.", "zero_of_the_shifts": "The blank only adds HfO₂ to HfO₂, which should shift nothing, yet its vacuum step lies 0.26 ± 0.05 V from that of the stack with no layer, for an unknown cause. So the zero of these shifts is unsure by about that much, and those from the blank were mostly more negative than the measured ones. This layer's mean shift is negative from the blank and positive from the stack with no layer, so the calculation doesn't show which way it moves a threshold.", "threshold_shift_of_all_cells_V": {"mean": -0.252, "standard_error": 0.064, "cells": 127, "mean_from_the_stack_with_no_layer": 0.019}, "r2SCAN": {"vacuum_step_hafnia_less_silica_eV": -1.881, "slab_gap_eV": 4.513, "highest_filled_state_shares": {"Si": 0.01, "O": 0.93, "Hf": 0.0, "Al": 0.0, "Th": 0.05}, "lowest_empty_state_shares": {"Si": 0.0, "O": 0.43, "Hf": 0.54, "Al": 0.0, "Th": 0.02}, "threshold_shift_V": 0.408, "largest_force_left_eV_per_angstrom": 0.084, "dopants": {"Al": {"effective_coordination_number": 3.95, "oxygen_bond_angstrom": 1.755, "share_of_its_oxygens_on_Si": 0.5, "share_of_its_oxygens_on_Hf": 0.25}, "Th": {"effective_coordination_number": 5.58, "oxygen_bond_angstrom": 2.348, "share_of_its_oxygens_on_Si": 0.46, "share_of_its_oxygens_on_Hf": 0.43}}, "Si_O_Si_bridges": 40, "oxygens_on_one_Si": 16, "O_O_bonds": 0}, "structure_from_the_learned_potentials": {"cell_angstrom": [10.5, 10.5, 29.0], "elements": "Si Si O O O O O Si O O Si O O O Si O O O Si O O Si Si O O O O Si O O O O Si O Si O Si O Si O O O O O Si O Si Si Si O O Si Si O O O O O O Si O O O O O Si O Si Si O Si O O O O Hf O Hf Hf Hf O O O O O O Hf Hf Hf O O O Hf Hf Hf O O O O O Hf O O O O Hf Hf O O Hf O Hf O O O Hf Hf O O O Hf Hf O O Hf O Hf Hf O Hf O Hf O O O O O O O O O O O O O O O Al Th Th Al O Th O O O O O O O O Th O O O Th Th", "tags": "00011101010000001100100100011011000111101101111110000000010110110001011022212212211211211212211211212222111122221212121212111122212211111111222211111111111111111111111", "positions_angstrom": [[7.484, 8.54, 6.034], [7.099, 0.85, 6.023], [1.597, 6.34, 5.692], [5.442, 0.42, 12.165], [2.053, 5.178, 12.785], [6.008, 9.772, 14.671], [4.735, 9.194, 8.701], [1.787, 9.025, 11.187], [6.748, 2.186, 5.157], [0.271, 8.798, 10.74], [2.865, 2.581, 6.159], [6.34, 3.605, 7.267], [8.898, 7.745, 6.081], [1.711, 3.65, 5.723], [1.023, 4.974, 6.334], [5.766, 0.5, 6.923], [0.65, 2.662, 15.67], [10.294, 5.035, 15.921], [5.43, 6.338, 5.798], [4.28, 2.982, 5.519], [5.178, 4.648, 12.085], [6.027, 9.98, 8.173], [9.657, 0.68, 7.853], [10.146, 2.946, 11.46], [5.428, 6.012, 7.413], [2.886, 7.628, 7.649], [1.308, 4.886, 7.936], [0.985, 4.08, 16.414], [1.431, 6.213, 10.251], [9.919, 5.189, 6.142], [6.425, 0.27, 9.572], [10.286, 6.044, 12.278], [6.574, 5.019, 8.05], [10.076, 2.051, 8.648], [5.82, 3.424, 5.726], [1.693, 2.782, 9.954], [5.14, 0.322, 13.797], [6.144, 2.563, 10.829], [1.339, 6.285, 11.864], [6.456, 7.503, 5.368], [4.009, 1.331, 9.992], [10.029, 4.55, 9.559], [7.07, 8.876, 7.582], [1.995, 7.775, 12.302], [5.469, 4.034, 10.627], [6.454, 4.883, 9.649], [9.61, 0.469, 13.08], [5.5, 1.086, 10.656], [9.326, 9.534, 10.554], [3.097, 2.569, 7.759], [2.08, 8.963, 5.563], [1.762, 10.338, 6.393], [2.645, 7.499, 6.044], [8.332, 1.097, 7.043], [2.472, 10.2, 7.837], [7.482, 9.965, 5.223], [10.321, 6.966, 8.093], [2.756, 8.554, 10.036], [4.007, 6.961, 5.355], [0.494, 5.745, 9.02], [2.155, 10.488, 11.619], [2.395, 1.121, 5.639], [9.308, 10.053, 8.999], [4.055, 3.901, 9.83], [0.201, 0.15, 6.723], [9.241, 6.435, 6.971], [7.943, 5.784, 7.663], [0.075, 3.021, 9.89], [3.154, 8.936, 8.571], [8.348, 8.48, 11.275], [3.182, 2.615, 9.366], [5.884, 4.93, 5.07], [5.469, 4.262, 21.913], [5.472, 7.763, 21.907], [7.997, 0.769, 22.107], [10.286, 7.969, 19.807], [7.994, 7.767, 22.104], [4.213, 0.762, 23.49], [5.318, 0.701, 19.767], [9.462, 4.265, 23.502], [2.743, 7.759, 22.098], [3.853, 6.434, 14.892], [3.974, 9.977, 19.109], [0.222, 0.775, 21.909], [6.435, 8.845, 17.528], [8.495, 9.795, 16.436], [4.214, 4.26, 23.496], [8.031, 2.684, 18.638], [2.283, 9.359, 18.165], [5.503, 2.514, 23.87], [5.294, 1.829, 14.48], [0.218, 4.263, 21.919], [9.463, 7.766, 23.491], [8.017, 9.911, 18.405], [0.048, 4.228, 19.777], [3.063, 2.508, 23.925], [1.371, 9.49, 20.205], [0.473, 8.459, 18.066], [0.254, 9.517, 23.853], [1.837, 9.886, 16.209], [1.631, 9.513, 22.386], [0.22, 7.761, 21.909], [2.747, 0.766, 22.1], [3.064, 9.51, 23.911], [0.692, 6.101, 20.089], [0.152, 0.861, 19.818], [5.353, 4.177, 19.781], [6.323, 3.743, 18.106], [8.313, 6.021, 23.924], [9.466, 0.766, 23.494], [5.473, 0.773, 21.911], [1.627, 2.513, 22.399], [5.754, 6.358, 17.708], [5.502, 9.514, 23.858], [9.353, 1.063, 18.107], [6.879, 6.015, 22.396], [2.792, 2.63, 18.544], [7.994, 4.266, 22.116], [3.063, 7.622, 17.183], [3.064, 6.015, 23.922], [6.382, 7.575, 19.204], [6.881, 9.517, 22.394], [1.533, 0.897, 18.262], [8.97, 4.514, 18.497], [5.817, 2.466, 16.371], [6.706, 2.566, 20.286], [4.211, 7.76, 23.486], [1.626, 6.01, 22.398], [8.315, 9.516, 23.922], [4.023, 5.855, 16.864], [0.253, 6.017, 23.87], [6.879, 2.516, 22.401], [1.454, 2.617, 20.254], [6.6, 9.546, 20.116], [9.311, 9.83, 20.002], [2.503, 4.508, 16.023], [6.474, 5.857, 20.262], [7.88, 2.853, 16.43], [9.419, 2.522, 20.139], [5.385, 4.325, 15.739], [8.315, 2.515, 23.93], [5.502, 6.014, 23.862], [0.255, 2.512, 23.873], [2.743, 4.262, 22.113], [8.337, 7.71, 18.983], [4.161, 2.407, 19.988], [9.206, 1.826, 13.866], [7.024, 8.929, 15.835], [10.267, 3.835, 13.442], [10.36, 0.559, 15.993], [2.279, 0.84, 13.108], [0.348, 7.76, 14.527], [7.932, 5.201, 16.253], [8.916, 9.733, 13.841], [4.135, 1.938, 17.274], [2.465, 2.54, 13.326], [7.585, 7.342, 15.284], [6.673, 1.012, 18.194], [8.459, 5.054, 14.07], [0.684, 0.31, 13.715], [3.551, 10.35, 13.92], [8.905, 7.515, 13.356], [1.081, 3.8, 18.028], [9.42, 0.391, 11.488], [3.706, 4.583, 18.591], [3.889, 4.184, 13.802], [2.396, 8.199, 14.816]]}, "structure_after_r2SCAN": {"cell_angstrom": [10.5, 10.5, 29.0], "elements": "Si Si O O O O O Si O O Si O O O Si O O O Si O O Si Si O O O O Si O O O O Si O Si O Si O Si O O O O O Si O Si Si Si O O Si Si O O O O O O Si O O O O O Si O Si Si O Si O O O O Hf O Hf Hf Hf O O O O O O Hf Hf Hf O O O Hf Hf Hf O O O O O Hf O O O O Hf Hf O O Hf O Hf O O O Hf Hf O O O Hf Hf O O Hf O Hf Hf O Hf O Hf O O O O O O O O O O O O O O O Al Th Th Al O Th O O O O O O O O Th O O O Th Th", "tags": "00011101010000001100100100011011000111101101111110000000010110110001011022212212211211211212211211212222111122221212121212111122212211111111222211111111111111111111111", "positions_angstrom": [[7.484, 8.54, 6.034], [7.099, 0.85, 6.023], [1.597, 6.34, 5.692], [5.289, 0.433, 12.082], [1.625, 5.286, 12.813], [5.641, 9.795, 14.508], [4.735, 9.194, 8.701], [1.583, 9.089, 11.08], [6.748, 2.186, 5.157], [0.064, 8.792, 10.682], [2.865, 2.581, 6.159], [6.34, 3.605, 7.267], [8.898, 7.745, 6.081], [1.711, 3.65, 5.723], [1.023, 4.974, 6.334], [5.766, 0.5, 6.923], [0.242, 2.876, 15.444], [9.857, 5.242, 15.722], [5.43, 6.338, 5.798], [4.28, 2.982, 5.519], [5.085, 4.769, 12.036], [6.027, 9.98, 8.173], [9.657, 0.68, 7.853], [10.053, 2.921, 11.406], [5.428, 6.012, 7.413], [2.886, 7.628, 7.649], [1.308, 4.886, 7.936], [0.553, 4.295, 16.2], [1.346, 6.23, 10.253], [9.919, 5.189, 6.142], [6.395, 0.325, 9.55], [9.942, 6.204, 12.093], [6.574, 5.019, 8.05], [10.076, 2.051, 8.648], [5.82, 3.424, 5.726], [1.663, 2.848, 9.954], [4.839, 0.395, 13.66], [6.068, 2.61, 10.854], [1.029, 6.402, 11.825], [6.456, 7.503, 5.368], [3.948, 1.368, 9.963], [9.98, 4.55, 9.518], [7.07, 8.876, 7.582], [1.759, 7.865, 12.232], [5.419, 4.092, 10.618], [6.45, 4.899, 9.65], [9.321, 0.606, 12.904], [5.436, 1.135, 10.61], [9.138, 9.556, 10.44], [3.097, 2.569, 7.759], [2.08, 8.963, 5.563], [1.762, 10.338, 6.393], [2.645, 7.499, 6.044], [8.332, 1.097, 7.043], [2.472, 10.2, 7.837], [7.482, 9.965, 5.223], [10.321, 6.966, 8.093], [2.651, 8.605, 10.02], [4.007, 6.961, 5.355], [0.463, 5.735, 9.001], [1.852, 10.586, 11.457], [2.395, 1.121, 5.639], [9.237, 10.016, 8.894], [4.022, 3.949, 9.796], [0.201, 0.15, 6.723], [9.241, 6.435, 6.971], [7.943, 5.784, 7.663], [0.044, 3.034, 9.867], [3.154, 8.936, 8.571], [8.084, 8.55, 11.095], [3.144, 2.663, 9.353], [5.884, 4.93, 5.07], [4.93, 4.542, 21.69], [4.932, 8.043, 21.684], [7.458, 1.049, 21.884], [9.785, 8.222, 19.582], [7.455, 8.047, 21.881], [3.674, 1.042, 23.268], [4.804, 0.971, 19.534], [8.923, 4.545, 23.28], [2.204, 8.039, 21.875], [3.491, 6.636, 14.74], [3.496, 10.19, 18.93], [-0.317, 1.055, 21.686], [5.957, 9.092, 17.352], [8.069, 9.98, 16.292], [3.675, 4.54, 23.273], [7.572, 2.937, 18.453], [1.816, 9.584, 17.965], [4.964, 2.794, 23.647], [5.022, 1.872, 14.376], [-0.321, 4.543, 21.696], [8.924, 8.046, 23.268], [7.536, 10.171, 18.232], [-0.431, 4.498, 19.553], [2.524, 2.788, 23.702], [0.874, 9.751, 19.988], [-0.01, 8.7, 17.847], [-0.285, 9.797, 23.63], [1.417, 10.101, 16.024], [1.092, 9.793, 22.163], [-0.319, 8.041, 21.686], [2.208, 1.046, 21.877], [2.525, 9.79, 23.688], [0.236, 6.368, 19.898], [-0.321, 1.122, 19.595], [4.874, 4.437, 19.558], [5.871, 3.999, 17.909], [7.774, 6.301, 23.701], [8.927, 1.047, 23.271], [4.934, 1.053, 21.688], [1.088, 2.793, 22.176], [5.302, 6.596, 17.524], [4.963, 9.794, 23.635], [8.888, 1.307, 17.912], [6.34, 6.295, 22.173], [2.318, 2.887, 18.326], [7.455, 4.546, 21.893], [2.617, 7.833, 17.039], [2.525, 6.296, 23.699], [5.879, 7.848, 19.017], [6.342, 9.797, 22.172], [1.07, 1.142, 18.048], [8.485, 4.782, 18.308], [5.401, 2.613, 16.222], [6.211, 2.826, 20.075], [3.672, 8.04, 23.263], [1.087, 6.29, 22.175], [7.776, 9.796, 23.699], [3.577, 6.076, 16.692], [-0.286, 6.297, 23.647], [6.34, 2.797, 22.178], [0.966, 2.885, 20.034], [6.109, 9.834, 19.919], [8.834, 10.084, 19.812], [2.087, 4.703, 15.869], [5.964, 6.126, 20.059], [7.453, 3.066, 16.265], [8.947, 2.79, 19.939], [4.969, 4.473, 15.562], [7.776, 2.795, 23.707], [4.963, 6.294, 23.64], [-0.284, 2.792, 23.65], [2.204, 4.542, 21.89], [7.844, 7.962, 18.808], [3.659, 2.664, 19.788], [8.833, 1.944, 13.686], [6.64, 9.069, 15.71], [9.799, 4.004, 13.294], [9.934, 0.743, 15.802], [1.994, 0.979, 12.922], [-0.02, 7.913, 14.312], [7.467, 5.405, 16.087], [8.632, 9.886, 13.698], [3.698, 2.136, 17.13], [2.371, 2.634, 13.148], [7.235, 7.507, 15.189], [6.2, 1.275, 17.981], [8.019, 5.241, 13.878], [0.384, 0.514, 13.548], [3.243, 10.457, 13.734], [8.528, 7.662, 13.186], [0.589, 4.036, 17.818], [9.18, 0.443, 11.319], [3.22, 4.833, 18.414], [3.572, 4.382, 13.625], [2.018, 8.388, 14.647]]}, "run_times": ["melt and quench of 2 cells with the learned potential PET-MAD, 64 runs (167 atoms): 3,600 to 5,682 s each on 4 vCPUs (AMD EPYC).", "r²SCAN relaxation, 127 runs (167 atoms): 162 to 1,112 s each on 16 vCPUs (AMD EPYC, Intel Xeon).", "HSE06 single point, 4 runs (167 atoms): 688 to 862 s each on 16 vCPUs (AMD EPYC, Intel Xeon)."]}